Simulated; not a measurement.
{"formula": "CsLiTe2", "space_group": "I-42d", "property": "band gap", "method": {"name": "HSE06, without phonons or spin–orbit coupling, but for the values that name the coupling", "program": "dft", "known_error": "In our tests HSE06 closed several narrow gaps, of up to 0.3 eV, and an optical one of 0.75 eV. A zero can also be false where the real crystal has a lower symmetry."}, "notes": ["The calculation keeps the crystal's symmetry, so it could miss a gap that needs orbitals or charges to order, or atoms to pair."], "caution": "The crystal's structure or ground state is in some doubt; see the notes after the results.", "structure": {"cell": {"a": 5.972, "c": 18.101}, "sites": [["Cs", "4a", 0, 0, 0], ["Li", "4b", 0, 0, 0.5], ["Te", "8d", 0.4481, 0.25, 0.125]], "relaxed_in": "r²SCAN+rVV10", "starting_structure": "a calculated one from the Alexandria database"}, "values": {"band_gap_eV": 0.0, "band_gap_with_spin_orbit_eV": 0.0}, "ground_state": {"method": "r²SCAN+rVV10", "program": "dft", "energy_above_hull_meV_per_atom": 72, "band_gap_eV": 0.0, "band_gap_with_spin_orbit_eV": 0.0, "magnetic_order": "none"}, "notes_on_the_results": {"notes": ["The bands touch, cross or nearly do, so any gap is under 0.05 eV.", "The band edges aren't followed once the gap has closed, so how far the bands overlap or have crossed is unknown.", "When HSE06 is made self-consistent with spin–orbit coupling, any gap is still under 0.05 eV.", "The remaining notes are on the crystal's structure and ground state.", "The ground state's bands, in r²SCAN+rVV10, touch or overlap only slightly, and that functional can close a real gap."]}, "run_times": {"this_property": ["HSE06 single point with band energies (8 atoms, 75 k-points, bands at 5 k-points): 74 s on 16 vCPUs (Intel Xeon).", "HSE06+SOC single point with band energies (8 atoms, 75 k-points, bands at 3 k-points): 3.5 min on 32 vCPUs (Intel Xeon).", "Together these used 2.2 vCPU-hours."]}}